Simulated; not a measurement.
{"formula": "PdZr6Cl15", "space_group": "Im-3m", "property": "relaxed structure and formation energy", "method": {"name": "r²SCAN+rVV10", "program": "dft"}, "notes": ["A learned potential took the relaxation's first steps, and DFT finished it. No distortion of lower symmetry was looked for, except any that an order of spins or orbitals brings, so the crystal may be unstable against one.", "The hull is built from a list of measured and predicted phases of these elements, in the same method. Most of those were relaxed by a learned potential and then loosely by DFT, which in a few left the potential's cell as it was.", "In our tests the cohesive energies of 22 transition metals missed by 0.4 eV per atom on average, and a compound carries its elements' errors in proportion.", "The states at the Fermi level are averaged over about 0.1 eV.", "A label such as Cl1 counts that element's sites, in the structure's order.", "Our list of phases has no other structure of this formula, so none was compared."], "values": {"formation_energy_eV_per_atom": -1.972, "energy_above_hull_meV_per_atom": 47, "cohesive_energy_eV_per_atom": 4.7, "band_gap_eV": 0.0, "states_at_fermi_level_per_eV_per_atom": 0.46, "unenhanced_sommerfeld_coefficient_mJ_per_K2_per_mol_of_atoms": 1.09, "density_g_per_cm3": 3.61, "volume_Å3_per_atom": 24.77, "magnetic_order": "none", "dimensions_of_bonding": 3, "is_polar": false, "nearest_neighbours_Å": {"Zr–Cl": 2.56, "Pd–Zr": 2.57}, "neighbours": {"Pd": "6 Zr at 2.57 Å [octahedron]", "Zr": "5 Cl (4 at 2.56 and 1 at 2.58 Å) and 1 Pd at 2.57 Å", "Cl1": "2 Zr at 2.58 Å (180° apart)", "Cl2": "2 Zr at 2.56 Å (91° apart)"}, "shortest_distances_of_other_pairs_Å": {"Zr–Zr": 3.63}, "lowest_mixture_of_other_formulas": [{"formula": "ZrCl2", "space_group": "R3m", "share_of_atoms": 0.523, "formation_energy_eV_per_atom": -2.04, "structure_is_from": "the Materials Project"}, {"formula": "ZrCl4", "space_group": "P2/c", "share_of_atoms": 0.417, "formation_energy_eV_per_atom": -2.161, "structure_is_from": "the Materials Project"}, {"formula": "ZrPd3", "space_group": "P6_3/mmc", "share_of_atoms": 0.061, "formation_energy_eV_per_atom": -0.854, "structure_is_from": "the Materials Project"}], "energy_above_that_mixture_meV_per_atom": 47}, "structure": {"cell": {"a": 10.291}, "sites": [["Pd", "2a", 0, 0, 0], ["Zr", "12e", 0.2497, 0, 0], ["Cl", "6b", 0, 0.5, 0.5], ["Cl", "24h", 0, 0.2486, 0.2486]], "relaxed_in": "r²SCAN+rVV10", "before_relaxation": {"source": "a guess, made by putting other elements into another crystal's structure, and relaxing or resizing it with learned potentials", "space_group": "Im-3m", "cell": {"a": 10.488}, "sites": [["Pd", "2a", 0, 0, 0], ["Zr", "12e", 0.2455, 0, 0], ["Cl", "6b", 0, 0.5, 0.5], ["Cl", "24h", 0, 0.2452, 0.2452]]}}, "notes_on_the_results": {"notes": ["Through its 5 Cl, Zr shares corners with 5 Zr (Zr–Cl–Zr 91 to 180°). That count leaves out Pd.", "The formation energy is relative to fcc Pd (ferromagnetic in r²SCAN+rVV10, unlike the real metal; the moments lower that metal by about 10 meV per Pd atom), ω-Zr (lower in r²SCAN+rVV10 than its usual form) and Cl₂ molecules.", "The relaxed crystal is itself among the listed phases, one built by analogy with a form of NiZr₆Cl₁₅.", "No lower state came from starting with parallel or opposed spins. The relaxation ended with a net 0.23 μB in its cell of 22 atoms, which counts as only a trace, so the final run had no spin.", "Its Fermi level lies about 0.2 eV above a gap of about 0.9 eV, with 1 electron between them for every 22 atoms."], "on_the_method": {"known_error": "On compounds with a large volume per atom in our tests, it missed measured formation enthalpies by 0.06 eV per atom and volumes by 1.7% on average. Its competing phases and elements may have used any of our builds. Put on one zero, their energies agreed within 0.13 meV per atom in nine of ten, but about one magnetic run in fifty ended in another state."}}, "run_times": {"relaxation_and_ground_state": ["The learned potential PET-MAD, first guess at the structure, which DFT may not use (22 atoms): 19 s on 4 vCPUs (AMD EPYC).", "r²SCAN+rVV10 single point, 5 runs (22 atoms): from 10 s (32 k-points, light settings) to 27 s (32 k-points, spin-polarised, light settings) on 4 vCPUs (Intel Xeon), summing to 95 s.", "r²SCAN+rVV10 single point, 5 runs: from 8 s (22 atoms, 6×6×6 k-mesh) to 24 s (44 atoms, 16 k-points, spin-polarised, light settings) on 16 vCPUs (Intel Xeon), summing to 79 s.", "r²SCAN+rVV10 relaxation, 2 runs (22 atoms, 4×4×4 k-mesh, spin-polarised, 6 steps): 17 to 39 s each on 16 vCPUs (Intel Xeon).", "r²SCAN+rVV10 single point with band energies (22 atoms, 5×5×5 k-mesh, bands at 29 k-points): 13 s on 16 vCPUs (Intel Xeon).", "Together these used 47 vCPU-minutes."]}}